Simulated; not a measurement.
{"formula": "Hf3Ru2Ag", "space_group": "P4/mmm", "property": "plasma frequency and Fermi velocity", "method": {"name": "r²SCAN", "program": "The DFT code and BoltzTraP2 26.3.1", "known_error": "In our tests on 28 metals, its plasma frequencies missed the measured ones by 13% in the median and were mostly too high, most of all in the magnets Fe and FeSn, at 1.7 and 2.6 times the measured."}, "notes": ["BoltzTraP2 interpolated the bands from 1155 irreducible k-points. The sums over the Fermi surface are at 300 K, without spin–orbit coupling. The plasma frequency is Drude's, unscreened. All electrons are taken to have one mean free path λ, which isn't calculated. Correlations that make electrons heavier are left out."], "values": {"plasma_frequency_eV": 3.98, "rms_fermi_velocity_1e5_m_per_s": 5.07, "resistivity_times_mean_free_path_1e-16_ohm_m2": 16.7, "lowest_plasma_frequency_eV": 3.09, "highest_plasma_frequency_eV": 4.35, "resistivity_times_mean_free_path_along_best_axis_1e-16_ohm_m2": 14.0, "resistivity_times_mean_free_path_along_worst_axis_1e-16_ohm_m2": 27.4}, "structure": {"cell": {"a": 3.217, "c": 10.321}, "sites": [["Hf", "1a", 0, 0, 0], ["Hf", "2g", 0, 0, 0.3148], ["Ru", "2h", 0.5, 0.5, 0.1598], ["Ag", "1d", 0.5, 0.5, 0.5]], "relaxed_in": "r²SCAN", "starting_structure": "a calculated one from the Alexandria database"}, "ground_state": {"method": "r²SCAN", "program": "dft", "energy_above_hull_meV_per_atom": 78, "magnetic_order": "none"}, "notes_on_the_results": {"notes": ["The plasma frequency is 4.35 eV in the ab plane and 3.09 along c, with a root mean square of 3.98. On their own k-mesh, these sums have 0.42 states per eV and atom at the Fermi level.", "The resistivity times λ is 14.0 × 10⁻¹⁶ Ω m² in the ab plane and 27.4 along c, with a harmonic mean of 16.7."]}, "run_times": {"this_property": ["r²SCAN single point with band energies, 5 runs (6 atoms, 432 k-points): from 12 s (bands at 84 k-points) to 25 s (bands at 320 k-points) on 4 vCPUs (AMD EPYC), summing to 1.8 min.", "r²SCAN single point with band energies, 2 runs (6 atoms, 432 k-points): 13 s (bands at 462 k-points) and 21 s (bands at 1,155 k-points) on 16 vCPUs (AMD EPYC).", "BoltzTraP2, band interpolation and Boltzmann transport, 4 runs (6 atoms, 7 bands): from 5 s (84 irreducible k-points) to 14 s (1,155 irreducible k-points) on 4 vCPUs (AMD EPYC), summing to 31 s.", "Together these used 18 vCPU-minutes."]}}